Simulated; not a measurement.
{"formula": "Fr3AmF8", "space_group": "I4/mmm", "property": "refractive index and optical absorption", "method": {"name": "r²SCAN by independent particles, moved to HSE06's gap, without excitons, local fields, phonons or spin–orbit coupling", "program": "dft", "known_error": "We have no test on magnets, and in our tests on 54 other crystals with direct gaps over 1.2 eV, it missed the refractive index measured below the gap by 3% on average."}, "notes": ["Spin–orbit coupling, which is left out, splits a partly filled f shell, and may change the gap and this spectrum markedly.", "The onsets share the error of HSE06's gap. We have no test on such magnets, and in our tests on four magnetic dioxides of actinides HSE06 missed the measured gap by 0.3 eV on average.", "Coordinates of k are in the reciprocal axes of the conventional cell.", "The remaining notes are on the crystal's structure and ground state.", "Nearly all the compounds of Am and Fr from which the hull is built are copies of like elements' compounds, so a missing competing phase is likelier than usual.", "A partly filled 5f shell has several states in r²SCAN, and a calculation can end in one that is up to 0.1 eV per atom above the lowest, with another gap and another ranking of the magnetic orders. In our tests against measurement, r²SCAN bound trivalent americium too weakly, by about 0.8 eV for each Am atom, and tetravalent by 0.4. So it can make americium divalent where it really isn't.", "The ground state's moments on americium are the spins alone, without the orbital moments that spin–orbit coupling brings. In trivalent americium, the usual kind, the orbital moment cancels the spin, so americium may really have no moment.", "r²SCAN puts the filled 5f levels of americium too high and the empty ones too low, so the real gap may be much wider than r²SCAN's, as it was by 1.5 to 2 eV in our tests of three dioxides.", "r²SCAN can choose the wrong magnetic order, or give one to a crystal that really has none."], "caution": "Some of these results are doubtful; see the notes after them.", "structure": {"cell": {"a": 6.528, "c": 12.983}, "sites": [["Fr", "2a", 0, 0, 0], ["Fr", "4d", 0, 0.5, 0.25], ["Am", "2b", 0, 0, 0.5], ["F", "16m", 0.1917, 0.1917, 0.401]], "relaxed_in": "r²SCAN", "starting_structure": "a guess, made by putting other elements into another crystal's structure, with its cell estimated from like compounds, by learned potentials and a fit to DFT's volumes"}, "values": {"refractive_index_at_long_wavelengths": 1.64, "electronic_permittivity": 2.7, "refractive_index_at_589_nm": 1.69, "refractive_index_at_589_nm_by_polarisation": {"across c": 1.69, "along c": 1.71}, "birefringence_at_long_wavelengths": 0.008, "birefringence_at_589_nm": 0.019, "abbe_number": null, "onset_of_direct_absorption_at_1_per_μm_eV": 2.96, "onset_above_band_gap_eV": 0.63, "onset_of_direct_absorption_at_10_per_μm_eV": 3.28, "direct_absorption_at_589_nm_per_μm": 0, "efficiency_of_an_ideal_solar_cell_0.5_μm_thick_by_direct_absorption_percent": 4.3}, "ground_state": {"method": "r²SCAN", "program": "dft", "energy_above_hull_meV_per_atom": 0, "magnetic_order": "ferromagnetic", "kind_of_order_is_decided_in_this_method": false}, "notes_on_the_results": {"notes": ["Every transition is moved up by 1.41 eV, which makes the least direct gap 2.35 eV, as in HSE06. That is also its band gap, to within 0.02 eV.", "The transition across r²SCAN's least direct gap, at a point near k = (0.23, 0.23, 0), is forbidden or nearly so: its Kane energy 2|p|²/m is under 0.01 eV. No transition at that point up to 3.0 eV higher has a mean Kane energy of 1 eV.", "Direct absorption that is under 1 per μm, but can still matter in a thick piece, begins at the least direct gap of 2.35 eV.", "The polarisations' onsets lie close together: their spread, from where one reaches 1 per μm to where all do, is 0.02 eV.", "Up to 9 eV, the mean ε₂, smoothed by 0.1 eV, has peaks of 1.5 at 3.4 eV, 1.5 at 5.5 eV, 1.8 at 6.4 eV and 1.2 at 7.7 eV.", "The mean index rises by 0.0457 from 656 to 486 nm, for an Abbe number of 15.2, which doesn't count, since the crystal absorbs at or near those wavelengths.", "Sunlight (AM1.5G) offers 8.4 mA/cm² above the band gap of 2.33 eV, of which a film 500 nm thick on a mirror, with no reflection at its front, absorbs 2.3. With only the radiative loss of a perfect absorber with that gap, a film's efficiency would be 4.3%. That is as uncertain as the absorption near the edge.", "The shift exceeds the gap that it corrects, so the strength of the absorption near the edge is uncertain. Where that absorption is strong, the index is uncertain too, even at long wavelengths. In a magnet one shift for all transitions is crude, and those within an ion's own shell, which colour many such crystals, are missing. With Am, spin–orbit coupling could lower the edge by anything from almost nothing to about 1.2 eV, and no value from this spectrum is corrected for that. If p, d or f levels of Am form a band edge, spin–orbit coupling mixes them, which can brighten a weak or forbidden transition, though not one that parity forbids. r²SCAN misplaces the f levels of Am, so the transitions from or to them are unreliable.", "The remaining notes are on the crystal's structure and ground state.", "The magnetic order is undecided, since the lowest states are too close to rank with confidence."]}, "run_times": {"this_property": ["HSE06 single point with band energies, 2 runs (12 atoms, 32 k-points, bands at 3 k-points, spin-polarised): 3.6 to 3.9 min each on 32 vCPUs (Intel Xeon).", "PBEsol+U single point, 2 runs (12 atoms, 16 k-points, spin-polarised): 21 to 23 s each on 4 vCPUs (Intel Xeon).", "PBEsol+U search for the lowest filling of the orbitals (12 atoms, 16 k-points, spin-polarised, light settings): 3.7 min on 4 vCPUs (Intel Xeon).", "r²SCAN single point with independent-particle optics, 2 runs (12 atoms, 128 k-points, spin-polarised): 1.7 min (1 k-point for the optics, 30 empty bands) and 14 min (64 empty bands, k·p interpolation between the k-points) on 4 vCPUs (Intel Xeon).", "Together these used 5.4 vCPU-hours."]}}